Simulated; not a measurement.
{"step": "C2H4* + O* → CH2CH* + OH*", "face": "Co(0001)", "about": "Part of a network of reactions for the thermal atomic layer deposition of Co on itself. The slab was cut from the crystal at rev-vdW-DF2's lattice (a = 2.478, c = 4.003 Å), and is 6.0 Å thick, with its lowest 50% of atoms held. It's a magnet in rev-vdW-DF2, with up to 1.7 μB on an atom, and the learned potentials that proposed its structures take no spin. In rev-vdW-DF2's tests of this slab with Cl, CO and an adatom, a finer k-mesh than the energies' moved an energy of adsorption by up to 0.02 eV (1.2%), a wider cell (where the site was the same) by 0.01 eV (0.7%), and more held layers by 0.02 eV (0.9%), where the percentages are of those energies' mean size. r²SCAN+rVV10 makes the clean slab a stronger magnet than rev-vdW-DF2 does (1.80 μB an atom against 1.67), and can stand apart on it: counted from CH₄ and H₂, it puts a C atom 0.67 eV higher, against at most 0.13 on the pure metals without spin.", "method": "Plane-wave PAW DFT in our DFT code. rev-vdW-DF2 made the structures and vibrations, from starts that learned potentials proposed, and r²SCAN+rVV10, optB88-vdW and RPBE are single points on those structures. optB88-vdW is close kin to rev-vdW-DF2, so their agreement shows little, and RPBE has no dispersion, so it binds large fragments too weakly. A star marks what is adsorbed. Each fragment is alone in its cell on a clean face, where a film that grows is crowded and rough. Energies are electronic, with no zero-point energy unless they say so. The slab is Co64, with its lowest 32 atoms held, in a cell of 0.85 nm² by 22.5 Å, with a dipole correction. Its k-mesh is 2×2 shifted for structures and 3×3 shifted for energies, which are extrapolated from a Gaussian smearing of 0.2 eV. Each energy had a search for lower electronic states. rev-vdW-DF2's also tested for a magnet, and the other methods have spin only where it found one. Wavenumbers are with the slab held still, so by the reduced mass the stretch of a bond to one of its atoms is too low, by up to about half where that atom is much the lighter. Reactants and products are each at their lowest found, and apart, from runs that aren't among those timed here. Atoms count as bonded within 1.22 times the sum of their covalent radii plus 0.1 Å, and hollows of different stacking aren't told apart.", "search": "The learned potential PET-MAD began 18 scans and 40 guesses with the bonds half made, and refined the lowest, which it also tried at 24 other places. Another learned potential climbed from 32 copies of the lowest tops. DFT tried 4 of the lowest paths, and a lower one may exist. Moves between sites and conformers are taken to be faster than the step. One calculator jumped between all these structures, which is the likely cause of any warning on its trajectory's energy.", "known_errors": ["Against 15 barriers of small molecules on Ru, Rh, Ir and NiAl, derived from measurements (three are those of functionals that match molecular beams, one of them RPBE), the mean absolute error was 0.41 eV (46% of the mean size) in rev-vdW-DF2, 0.50 (55%) in r²SCAN+rVV10, 0.35 (39%) in optB88-vdW and 0.16 (18%) in RPBE. On average rev-vdW-DF2 put the 7 from the gas 0.56 eV (77%) too low, the 5 splittings on the surface 0.29 eV (31%) too low and the 3 recombinations 0.28 eV (22%) too high. In rev-vdW-DF2, 29 differences between them of over 0.2 eV (0.87 on average) were 58% off, and 86% had the right sign. So rev-vdW-DF2 missed our pass mark (0.2 eV and 25%, with differences under 50% off and 85% right in sign). RPBE met it. Trends between faces are barely tested. No measured case had a halogen, a precursor or a large ligand, or was on Mo or a silicide.", "A random 162 steps were searched again on PET-MAD alone, about three times as hard and from another seed. In rev-vdW-DF2 its top was over 0.1 eV lower (about 14% of a typical barrier) in 24, and that much higher in 11. Only 10 of the lower ones were converged saddles that lead to the products, and those were at most 0.5 eV lower.", "As a test of the program alone, VASP made r²SCAN+rVV10 single points on the same structures for 1099 steps of smaller fragments without spin. Its barriers differed from our DFT code's by a mean 0.004 eV (0.6% of their mean size), and by at most 0.03."], "outcome": "The top is a saddle that was converged on DFT's forces, with a negative curvature along its mode. DFT relaxations from its two sides gave the structures before and after it. Those could stop at 0.05 eV/Å, so either may be a shelf and no true minimum.", "top_above_the_reactants_eV": {"rev-vdW-DF2": 1.14, "r²SCAN+rVV10": 1.06, "optB88-vdW": 1.23, "RPBE": 1.22, "range": "0.17 eV, 15% of their mean size (0.17 eV without RPBE)"}, "reaction_energy_eV": {"rev-vdW-DF2": 0.34, "r²SCAN+rVV10": 0.28, "optB88-vdW": 0.37, "RPBE": 0.39, "range": "0.11 eV, 32% of their mean size (0.09 eV without RPBE)", "signs": "agree"}, "rates": {"about": "By transition-state theory, at kT/h over the highest in free energy of the top and the two sides, with no tunnelling, diffusion or count of equivalent paths. Where two fragments meet, a constant is per site, and is to be multiplied by both coverages. The adsorbate's atoms vibrate harmonically on a rigid slab, with imaginary modes and those under 50 cm⁻¹ raised to that, which understates the entropy of what is loosely bound.", "°C": [200, 300, 400], "forward": {"rev-vdW-DF2_zero_point_change_to_the_top_eV": -0.14, "rev-vdW-DF2_prefactor_over_the_top_at_300_°C_per_s": "4.3e+12", "log10_rate_constant_per_s": {"rev-vdW-DF2": [2.0, 3.9, 5.2], "r²SCAN+rVV10": [2.9, 4.6, 5.8], "optB88-vdW": [1.1, 3.1, 4.6], "RPBE": [1.1, 3.2, 4.6], "range": [1.8, 1.5, 1.2], "range_without_RPBE": [1.8, 1.5, 1.2]}}, "backward": {"rev-vdW-DF2_zero_point_change_to_the_top_eV": -0.11, "rev-vdW-DF2_prefactor_over_the_top_at_300_°C_per_s": "3.3e+12", "log10_rate_constant_per_s": {"rev-vdW-DF2": [5.1, 6.4, 7.3], "r²SCAN+rVV10": [5.4, 6.6, 7.5], "optB88-vdW": [4.5, 5.9, 6.9], "RPBE": [4.8, 6.2, 7.1], "range": [0.9, 0.7, 0.6], "range_without_RPBE": [0.9, 0.7, 0.6]}}}, "in_rev-vdW-DF2": {"apart": {"C2H4*": "C to 1 Co; C to 3 Co", "O*": "O to 3 Co", "CH2CH*": "C to 3 Co; H to 1 Co; C to 1 Co", "OH*": "O to 3 Co"}, "along_the_path": {"before": {"eV_against_the_top_on_the_structures_mesh": -1.16, "parting_C4–H6_Å": 1.09, "forming_H6–O7_Å": 3.22, "bonded": "C to 3 Co; C to 1 Co; O to 3 Co"}, "top": {"eV_against_the_top_on_the_structures_mesh": 0.0, "parting_C4–H6_Å": 1.5, "forming_H6–O7_Å": 1.24, "bonded": "C to 2 Co (×2); H to 1 Co (×2); O to 3 Co"}, "after": {"eV_against_the_top_on_the_structures_mesh": -0.64, "parting_C4–H6_Å": 3.02, "forming_H6–O7_Å": 0.97, "bonded": "C to 2 Co; C to 3 Co; O to 3 Co"}}, "at_the_top": {"bonds_to_the_slab_Å": {"C1–Co(s)": [2.07, 2.21], "H3–Co(s)": [1.82], "C4–Co(s)": [2.03, 2.06], "H6–Co(s)": [1.79], "O7–Co(s)": [1.91, 1.92, 2.12]}, "own_bonds_Å": {"C1–H2": 1.1, "C1–H3": 1.15, "C1–C4": 1.44, "C4–H5": 1.1, "H6–O7": 1.24}, "bader_charge_e": -1.19, "bader_charges_e": {"C1": -0.24, "H2": 0.06, "H3": 0.0, "C4": -0.43, "H5": 0.04, "H6": 0.39, "O7": -1.0}, "work_function_eV": {"clean": 5.21, "with_it": 4.78}, "d_band_centre_of_the_bonded_atoms_when_clean_eV": -1.39, "moment_of_the_cell_μB": {"clean": 106.89, "with_it": 106.3}, "largest_move_of_a_slab_atom_Å": 0.11, "wavenumbers_cm-1": "1512i 146 218 242 330 344 428 434 512 683 798 890 1011 1092 1106 1143 1419 1431 2465 2978 3007", "structure_Å": "C1 0.00 0.00 1.81; H2 0.31 -0.75 2.54; H3 -1.14 0.05 1.82; C4 0.68 1.26 1.67; H5 1.51 1.50 2.36; H6 -0.42 2.28 1.73; O7 -1.40 2.94 1.37; Co(s) 1.18 0.02 0.11; Co(s) -1.29 -0.05 0.01; Co(s) 0.03 2.20 0.00; Co(s) -1.27 4.36 0.09; Co(s) -2.56 2.14 0.08"}}, "run_times": ["a search for a fragment's poses with the learned potential PET-MAD (70 atoms): 160 s on 16 vCPUs (Intel Xeon).", "a search for a step's saddles with the learned potential PET-MAD (71 atoms): 1,113 s on 16 vCPUs (AMD EPYC).", "rev-vdW-DF2 search for a saddle and its ends in our DFT code, with the learned potential PET-MAD choosing the steps, 2 runs (71 atoms): 1,126 to 3,868 s each on 16 vCPUs (Intel Xeon).", "rev-vdW-DF2 relaxation of a slab in our DFT code (64 atoms): 82 s on 16 vCPUs (Intel Xeon).", "rev-vdW-DF2 single point on a slab in our DFT code, with a search for lower electronic states, 3 runs (64 to 71 atoms): 138 to 491 s each on 16 vCPUs (Intel Xeon).", "r²SCAN+rVV10 single point on a slab in our DFT code, with a search for lower electronic states, 2 runs (64 to 71 atoms): 241 to 322 s each on 16 vCPUs (AMD EPYC).", "optB88-vdW single point on a slab in our DFT code, with a search for lower electronic states, 2 runs (64 to 71 atoms): 153 to 277 s each on 16 vCPUs (AMD EPYC, Intel Xeon).", "RPBE single point on a slab in our DFT code, with a search for lower electronic states, 2 runs (64 to 71 atoms): 124 to 279 s each on 16 vCPUs (AMD EPYC, Intel Xeon).", "searches for saddles and their ends with a learned potential, and not DFT (71 atoms): 6 s on one shared H100.", "rev-vdW-DF2 force constants of an adsorbate by finite differences in our DFT code, 2 runs (71 atoms): 371 to 522 s each on 16 vCPUs (AMD EPYC)."]}